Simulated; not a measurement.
{"fragment": "Ti(CH3)Cp", "formula": "TiC6H8", "abbreviations": {"Cp": "cyclopentadienyl, C5H5"}, "face": "Al₃Ti(110)", "about": "Part of a network of reactions for the thermal atomic layer deposition of Al3Ti on itself. The slab was cut from the crystal at rev-vdW-DF2's lattice (a = 3.833, c = 8.610 Å), and is 8.1 Å thick, with its lowest 57% of atoms held and Al outermost. In rev-vdW-DF2 it had the lowest surface energy of 23 endings of 9 low-index faces that aren't polar, each in its smallest cell, at chemical potentials midway between those of the film's equilibria with its two neighbouring solids. In rev-vdW-DF2's tests of this slab with Cl, CO and an adatom, a finer k-mesh than the energies' moved an energy of adsorption by up to 0.03 eV (1.9%), a wider cell (where the site was the same) by 0.007 eV (0.5%), and more held layers by 0.07 eV (4.5%), where the percentages are of those energies' mean size.", "method": "Plane-wave PAW DFT. rev-vdW-DF2 made the structures and vibrations, from starts that learned potentials proposed, and r²SCAN+rVV10, optB88-vdW and RPBE are single points on those structures. optB88-vdW is close kin to rev-vdW-DF2, so their agreement shows little, and RPBE has no dispersion, so it binds large fragments too weakly. A star marks what is adsorbed. Each fragment is alone in its cell on a clean face, where a film that grows is crowded and rough. Energies are electronic, with no zero-point energy unless they say so. The slab is Al66Ti18, with its lowest 48 atoms held, in a cell of 1.40 nm² by 25 Å, with a dipole correction. Its k-mesh is 2×2 shifted for structures and 3×3 shifted for energies, which are extrapolated from a Gaussian smearing of 0.2 eV. Each energy had a search for lower electronic states. rev-vdW-DF2's also tested for a magnet, and the other methods have spin only where it found one. Free molecules and solids were relaxed in rev-vdW-DF2 too, in cells and meshes of their own, and each method has one cutoff for them and the slab. Atoms count as bonded within 1.22 times the sum of their covalent radii plus 0.1 Å, and hollows of different stacking aren't told apart. Wavenumbers are with the slab held still, so by the reduced mass the stretch of a bond to one of its atoms is too low, by up to about half where that atom is much the lighter.", "search": "The learned potential PET-MAD relaxed 112 starts, which were made by docking it at random sites. It then tried 96 changes to the lowest. Another learned potential relaxed 144 more starts. DFT relaxed 5 of the proposed structures.", "known_errors": ["Against 9 binding energies of H, O and small molecules on Ru, Rh and Ir, derived from measurements, the mean absolute error was 0.33 eV (29% of the mean size) in rev-vdW-DF2, 0.49 (43%) in r²SCAN+rVV10, 0.33 (29%) in optB88-vdW and 0.29 (25%) in RPBE. In rev-vdW-DF2, all of them were too strong. RPBE's error is mostly that of NH₃ and two alkanes, which it binds too weakly or not at all. In rev-vdW-DF2, 7 differences between them of over 0.2 eV (0.61 on average) were 25% off, and 100% had the right sign. So rev-vdW-DF2 missed our pass mark (0.2 eV and 25%, with differences under 50% off and 85% right in sign). Trends between faces are barely tested. No measured case had a halogen, a precursor or a large ligand, or was on Mo or a compound.", "In all 26 whole reactions that were checked against tabulated enthalpies (of metal halides, carbonyls and RuO₄), all four methods put the way from the gaseous precursor to the film too far uphill, by a mean 1.6 to 1.9 eV a molecule (47% to 57% of the mean size). Their spread doesn't show this error, and how it's shared among the steps is unknown.", "A random 75 early fragments were searched again, about three times as hard and from another seed. In rev-vdW-DF2 that found a state over 0.1 eV lower (3% of a mean formation energy) in 6 of them, by at most 0.8 eV. The larger ones among them had had about 50 to 65 starts on PET-MAD, where later ones have 112."], "first_starts_that_became_something_else_on_PET-MAD": {"TiH(cyclo[CCHCHCHCH])(CH3)*": 2}, "formation_energy_eV": {"reaction": "Ti(solid) + 6 CH4(g) → Ti(CH3)(Cp)* + 8 H2(g)", "rev-vdW-DF2": 4.61, "r²SCAN+rVV10": 5.17, "optB88-vdW": 4.57, "RPBE": 6.22, "range": "1.65 eV, 32% of their mean size (0.60 eV without RPBE)", "signs": "agree"}, "in_rev-vdW-DF2": {"bonded": "Ti to 4 Al and 1 Ti; C to 1 Al", "bonds_to_the_slab_Å": {"Ti1–Ti(s)": [2.77], "Ti1–Al(s)": [2.78, 2.87, 2.89, 2.96], "C2–Al(s)": [2.14]}, "own_bonds_Å": {"Ti1–C2": 2.31, "Ti1–C6": 2.43, "Ti1–C8": 2.43, "C6–C8": 1.43, "Ti1–C10": 2.41, "C8–C10": 1.43, "Ti1–C12": 2.39, "C10–C12": 1.42, "Ti1–C14": 2.39, "C6–C14": 1.41, "C12–C14": 1.42}, "bader_charge_e": -0.21, "bader_charges_e": {"Ti1": 1.1, "C2": -0.74, "C6": -0.14, "C8": -0.24, "C10": -0.15, "C12": -0.13, "C14": -0.14}, "work_function_eV": {"clean": 4.3, "with_it": 3.82}, "d_band_centre_of_the_bonded_atoms_when_clean_eV": 1.23, "largest_move_of_a_slab_atom_Å": 0.17, "wavenumbers_cm-1": "47 67 79 89 121 148 185 264 289 297 334 355 382 473 584 585 607 759 777 803 824 824 880 890 993 1001 1044 1056 1113 1181 1240 1341 1349 1360 1391 1410 1423 2731 2924 3016 3057 3108 3133 3144 3156", "poses_and_their_eV_above_it_on_the_structures_mesh": [["Ti to 4 Al and 1 Ti; C to 1 Al", 0.0], ["Ti to 5 Al; C to 1 Al", 0.01]], "structure_Å": "Ti1 0.00 0.00 1.45; C2 -1.71 1.38 2.15; H3 -2.73 1.80 2.06; H4 -1.27 1.87 3.03; H5 -1.94 0.31 2.39; C6 2.10 -0.34 2.62; H7 3.05 -0.10 2.14; C8 1.44 -1.61 2.57; H9 1.89 -2.54 2.24; C10 0.23 -1.50 3.32; H11 -0.47 -2.31 3.52; C12 0.17 -0.19 3.83; H13 -0.63 0.21 4.45; C14 1.31 0.54 3.39; H15 1.54 1.58 3.60; Ti(s) 0.04 -0.05 -1.32; Al(s) -1.37 -2.17 0.12; Al(s) 1.40 2.09 0.07; Al(s) 1.37 -2.15 -0.05; Al(s) -1.34 2.07 0.16"}, "run_times": ["a search for a fragment's poses with the learned potential PET-MAD (99 atoms): 764 s on 16 vCPUs (AMD EPYC).", "relaxations with a learned potential, and not DFT (99 atoms): 33 s on one shared H100.", "rev-vdW-DF2 relaxation of a slab, 6 runs (84 to 99 atoms): 22 to 733 s each on 16 vCPUs (AMD EPYC, Intel Xeon).", "rev-vdW-DF2 single point on a slab, with a search for lower electronic states, 4 runs (84 to 99 atoms): 16 to 338 s each on 16 vCPUs (AMD EPYC, Intel Xeon).", "r²SCAN+rVV10 single point on a slab, with a search for lower electronic states, 2 runs (84 to 99 atoms): 87 to 157 s each on 16 vCPUs (AMD EPYC, Intel Xeon).", "optB88-vdW single point on a slab, with a search for lower electronic states, 2 runs (84 to 99 atoms): 23 to 37 s each on 16 vCPUs (AMD EPYC).", "RPBE single point on a slab, with a search for lower electronic states, 2 runs (84 to 99 atoms): 21 to 27 s each on 16 vCPUs (AMD EPYC).", "rev-vdW-DF2 force constants of an adsorbate by finite differences in the DFT code, 3 runs (99 atoms): 396 to 825 s each on 16 vCPUs (AMD EPYC, Intel Xeon)."]}